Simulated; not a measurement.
{"formula": "In2AsP", "space_group": "P-4m2", "property": "electric field gradients and quadrupole couplings", "method": {"name": "r²SCAN+rVV10", "program": "dft", "known_error": "In our tests on 74 crystals, 83 quadrupole couplings of various elements lay typically 10% from the measured ones, and within 25% four times in five, though small ones can be far off."}, "notes": ["The gradients are for atoms at rest. Vzz is the tensor's principal value of largest size. A coupling is the size of eQVzz/h, for the isotope's tabulated quadrupole moment Q (Stone, IAEA, INDC(NDS)-0833, 2021).", "Spin–orbit coupling is left out, which can move the gradients at and beside In. In our tests it moved some heavy elements' by next to nothing, and Bi's in Bi₂Se₃ by over half."], "caution": "Some of these results are doubtful; see the notes after them.", "values": {"sites": {"In": {"Vzz_1e21_V_per_m2": -0.75, "asymmetry": 0.81, "isotope": "115In", "quadrupole_coupling_size_MHz": 14.0, "highest_NQR_line_MHz": 2.21}, "As": {"Vzz_1e21_V_per_m2": 1.33, "asymmetry": 0.0, "Vzz_axis": "along c", "isotope": "75As", "quadrupole_coupling_size_MHz": 9.99, "highest_NQR_line_MHz": 4.99}, "P": {"Vzz_1e21_V_per_m2": -0.59, "asymmetry": 0.0}}}, "structure": {"cell": {"a": 4.231, "c": 5.98}, "sites": [["In", "2g", 0, 0.5, 0.2578], ["As", "1a", 0, 0, 0], ["P", "1c", 0.5, 0.5, 0.5]], "relaxed_in": "r²SCAN+rVV10", "starting_structure": "a calculated one from the Materials Project"}, "ground_state": {"method": "r²SCAN+rVV10", "program": "dft", "energy_above_hull_meV_per_atom": 5, "magnetic_order": "none"}, "notes_on_the_results": {"notes": ["By Löwdin's projections, As's p orbital along the axis of Vzz holds 1.25 electrons, and the two across it 1.26 each on average. These counts move charge from anions to cations, so they compare only between sites with like neighbours, and to about 0.03 electron. In our tests an imbalance of under 0.2 electron followed the gradient poorly.", "Where the asymmetry is near 1, Vzz's sign and axis say little.", "The remaining notes are on the crystal's structure and ground state.", "At its size, the gap in r²SCAN+rVV10 is typically 20 to 40% too narrow, by our tests, and can be under half the real one."]}, "run_times": {"this_property": ["r²SCAN+rVV10 single point with electric field gradients (4 atoms, 392 k-points): 8 s on 4 vCPUs (AMD EPYC).", "r²SCAN+rVV10 single point (4 atoms, 392 k-points): 8 s on 4 vCPUs (AMD EPYC).", "Together these used 64 vCPU-seconds."]}}